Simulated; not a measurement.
{"formula": "Th2Pt3CuAl4", "space_group": "P-4m2", "property": "Bader charges", "method": {"name": "r²SCAN, with Bader's analysis of the density", "program": "our DFT code", "known_error": "In our tests on over 100 crystals, our DFT code's and VASP's mean charges of an element differed by 0.01 e in the median, and by about 0.3 e at most, in perchlorates, where our DFT code's match a calculation with all the electrons."}, "notes": ["Sites are numbered by element in the order of the structure's list, and are given only where an element's atoms differ by 0.05 e or more.", "A Bader charge is not an oxidation state: in a salt it's usually smaller, and in an alloy it also counts how the atoms share the space.", "Our own script averages the atoms' charges, and gives any maximum of the density on a bond between two like atoms of a non-metal or metalloid to those atoms.", "Electrons between the atoms, as in an electride, count as an atom's unless the density has a maximum there.", "The values leave out spin–orbit coupling."], "caution": "The crystal's structure or ground state is in some doubt; see the notes after the results.", "structure": {"cell": {"a": 4.277, "c": 10.285}, "sites": [["Th", "2g", 0, 0.5, 0.2452], ["Pt", "1a", 0, 0, 0], ["Pt", "2g", 0, 0.5, 0.6344], ["Cu", "1b", 0.5, 0.5, 0], ["Al", "1c", 0.5, 0.5, 0.5], ["Al", "1d", 0, 0, 0.5], ["Al", "2g", 0, 0.5, 0.8756]], "relaxed_in": "r²SCAN", "starting_structure": "a calculated one from the Alexandria database"}, "values": {"mean_charges_e": {"Th": 1.87, "Pt": -3.18, "Cu": -1.06, "Al": 1.71}, "charges_of_unlike_sites_e": {"Pt1": -2.69, "Pt2": -3.43, "Al1": 1.81, "Al2": 1.8, "Al3": 1.63}, "mean_basin_volumes_Å3": {"Th": 22.3, "Pt": 31.7, "Cu": 18.6, "Al": 7.5}}, "ground_state": {"method": "r²SCAN", "program": "our DFT code", "energy_above_hull_meV_per_atom": 10, "magnetic_order": "ferromagnetic", "kind_of_order_is_decided_in_this_method": false}, "notes_on_the_results": {"notes": ["The remaining notes are on the crystal's structure and ground state.", "The magnetic order is undecided, since the lowest states are too close to rank with confidence. DFT often gives a metal weak moments that the real one lacks, so this one's may not be real."]}, "run_times": {"this_property": ["Our DFT code, r²SCAN single point with Bader charges (10 atoms, 486 k-points, spin-polarised): 31 s on 16 vCPUs (Intel Xeon)."]}}